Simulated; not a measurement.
{"material": "Mo₀.₅W₀.₅Se₂ on HfSe₂", "family": "stacked monolayers of transition-metal dichalcogenides", "design": {"first": "HfSe2", "second": "Mo0.5W0.5Se2"}, "what": "The band offsets of one monolayer on another. The barrier for an electron is the second sheet's conduction edge less the first's, and for a hole the first's valence edge less the second's. Where a sheet's two faces are of different elements, the one named last faces the other sheet. A polar sheet's free structure may be given either way up. No sheet's stability was tested. Structures are Cartesian, in Å.", "method": "Each free sheet is relaxed in r²SCAN+rVV10 within its structure type, after a rough relaxation in PBEsol. Its band edges against the vacuum are HSE06's, with r²SCAN's shift by spin–orbit coupling. A slightly strained common cell, relaxed in r²SCAN+rVV10, adds the dipole that joining makes. It stands for a twisted or incommensurate stack, on which the spacing and binding depend. The sheets' mixing of states and screening of each other are left out, as are excitons, and an alloy is one ordered cell. All is in VASP, without spin polarisation.", "check_against_measurements": {"summary": "Five measured barriers for electrons, all between dichalcogenides of Mo, W or Pt, were missed by 0.07 eV on average, and the difference between two that share a sheet by 0.13 eV, against 0.29 for predicting no change. Three are differences of excitons' energies that neglect their binding, so are probably too small (Baranowski 2017, Catanzaro 2023, Zhao 2024), one is converted from a valence offset (Li 2021, with Goryca 2019's gaps), and the only one from tunnelling spectra was missed by 0.26 eV (Zhang 2025). No polar sheet, no sheet of Zr, Hf or Pd, and no gap or binding energy was checked.", "properties": {"barrier for electrons": {"bar": "missed, with only five measured junctions and four independent changes, where it asks for six of each (their error in a change was 0.13 eV, against 0.29 for predicting none)", "least_change_taken_as_resolved": "0.3 eV"}}, "failed": {"barrier for holes": "an error in a change of 1.12 eV, against a bar of 0.35 and 1.07 for predicting no change, mostly through three doubtful measurements among nine"}}, "first": {"name": "HfSe2", "formula": "HfSe2", "structure_type": "octahedra, like CdI₂", "edges_against_the_facing_vacuum_eV": {"r2SCAN": {"valence": -5.887, "conduction": -4.928}, "HSE06": {"valence": -6.115, "conduction": -4.794}, "HSE06_with_spin_orbit_shift": {"valence": -5.924, "conduction": -4.792}}, "edges_in_this_cell's_zone": ["Γ", "M"], "gap_eV": 1.132, "least_direct_gap_eV": 2.052, "vacuum_rise_from_far_to_facing_side_eV": -0.0, "before_relaxing": {"symbols": ["Se", "Hf", "Se"], "cell": [[3.861, 0.0, 0.0], [-1.9305, 3.343724, 0.0], [0.0, 0.0, 17.046895]], "positions": [[-0.0, 2.229149, 7.0], [0.0, 0.0, 8.523448], [1.9305, 1.114575, 10.046895]]}, "relaxed": {"symbols": ["Se", "Hf", "Se"], "cell": [[3.752469, 0.0, 0.0], [-1.876235, 3.249734, 0.0], [0.0, 0.0, 17.114778]], "positions": [[-0.0, 2.166489, 7.0], [-0.0, 0.0, 8.557389], [1.876235, 1.083245, 10.114778]]}}, "second": {"name": "Mo0.5W0.5Se2", "formula": "MoWSe4", "structure_type": "trigonal prisms, with the metals ordered in a 2×2 cell", "edges_against_the_facing_vacuum_eV": {"r2SCAN": {"valence": -5.431, "conduction": -3.841}, "HSE06": {"valence": -5.625, "conduction": -3.689}, "HSE06_with_spin_orbit_shift": {"valence": -5.459, "conduction": -3.7}}, "edges_in_this_cell's_zone": ["K", "K"], "gap_eV": 1.759, "least_direct_gap_eV": 1.759, "vacuum_rise_from_far_to_facing_side_eV": -0.0, "before_relaxing": {"symbols": ["Se", "Mo", "Se", "Se", "Mo", "Se", "Se", "W", "Se", "Se", "W", "Se"], "cell": [[6.7072, 0.0, 0.0], [-3.3536, 5.808606, 0.0], [0.0, 0.0, 17.349461]], "positions": [[-0.0, 1.936202, 7.0], [0.0, 0.0, 8.674731], [-0.0, 1.936202, 10.349461], [-1.6768, 4.840505, 7.0], [-1.6768, 2.904303, 8.674731], [-1.6768, 4.840505, 10.349461], [3.3536, 1.936202, 7.0], [3.3536, 0.0, 8.674731], [3.3536, 1.936202, 10.349461], [1.6768, 4.840505, 7.0], [1.6768, 2.904303, 8.674731], [1.6768, 4.840505, 10.349461]]}, "relaxed": {"symbols": ["Se", "Mo", "Se", "Se", "Mo", "Se", "Se", "W", "Se", "Se", "W", "Se"], "cell": [[6.614551, 0.000337, 0.0], [-3.306984, 5.727864, 0.0], [0.0, 0.0, 17.327171]], "positions": [[0.001063, 1.909902, 7.0], [0.004813, 0.002779, 8.663585], [0.001063, 1.909902, 10.327171], [-1.652429, 4.773834, 7.0], [-1.648679, 2.866711, 8.663585], [-1.652429, 4.773834, 10.327171], [3.306635, 1.909087, 7.002465], [-0.004978, 5.72499, 8.663585], [3.306635, 1.909087, 10.324706], [1.653143, 4.773019, 7.002465], [1.648514, 2.861058, 8.663585], [1.653143, 4.773019, 10.324706]]}}, "alignment": "type II, with electrons in HfSe₂ and holes in Mo₀.₅W₀.₅Se₂, 0.72 eV apart", "barriers_from_first_into_second_eV": {"electron": 1.038, "hole": -0.41}, "stack": {"principal_strains": [[-0.011, -0.0111], [0.0115, 0.0114]], "spacing_A": 3.497, "rigid_binding_meV_per_A2": 15.67, "rise_of_second_sheet_by_the_dipole_eV": -0.054, "before_relaxing": {"symbols": ["Se", "Hf", "Se", "Se", "Hf", "Se", "Se", "Hf", "Se", "Se", "Hf", "Se", "Se", "Hf", "Se", "Se", "Hf", "Se", "Se", "Hf", "Se", "Se", "Hf", "Se", "Se", "Hf", "Se", "Se", "Hf", "Se", "Se", "Hf", "Se", "Se", "Hf", "Se", "Se", "Hf", "Se", "Se", "Mo", "Se", "Se", "Mo", "Se", "Se", "W", "Se", "Se", "W", "Se", "Se", "Mo", "Se", "Se", "Mo", "Se", "Se", "W", "Se", "Se", "W", "Se", "Se", "Mo", "Se", "Se", "Mo", "Se", "Se", "W", "Se", "Se", "W", "Se", "Se", "Mo", "Se", "Se", "Mo", "Se", "Se", "W", "Se", "Se", "W", "Se"], "cell": [[13.380256, 0.0, 0.0], [-6.689552, 11.587308, 0.0], [0.0, 0.0, 23.717949]], "positions": [[-1.543418, 9.210424, 7.0], [-3.08722, 10.695976, 8.557389], [-3.601949, 8.616203, 10.114778], [2.058914, 8.319093, 7.0], [0.515112, 9.804645, 8.557389], [0.000384, 7.724871, 10.114778], [5.661246, 7.427761, 7.0], [4.117445, 8.913314, 8.557389], [3.602716, 6.83354, 10.114778], [9.263579, 6.53643, 7.0], [7.719777, 8.021982, 8.557389], [7.205048, 5.942208, 10.114778], [-0.514345, 5.645099, 7.0], [-2.058147, 7.130651, 8.557389], [-2.572875, 5.050877, 10.114778], [3.087987, 4.753767, 7.0], [1.544186, 6.23932, 8.557389], [1.029457, 4.159546, 10.114778], [6.69032, 3.862436, 7.0], [5.146518, 5.347988, 8.557389], [4.631789, 3.268214, 10.114778], [10.292652, 2.971105, 7.0], [8.74885, 4.456657, 8.557389], [8.234122, 2.376883, 10.114778], [0.514728, 2.079773, 7.0], [-1.029073, 3.565325, 8.557389], [11.836454, 1.485552, 10.114778], [4.11706, 1.188442, 7.0], [2.573259, 2.673994, 8.557389], [2.05853, 0.59422, 10.114778], [7.719393, 0.29711, 7.0], [6.175591, 1.782663, 8.557389], [-1.02869, 11.290197, 10.114778], [4.632173, 10.993087, 7.0], [9.777924, 0.891331, 8.557389], [2.573643, 10.398865, 10.114778], [-5.145751, 10.101756, 7.0], [0.0, 0.0, 8.557389], [6.175975, 9.507534, 10.114778], [3.654279, 4.031872, 16.717949], [3.650484, 5.960843, 15.054364], [3.654279, 4.031872, 13.390778], [5.326667, 1.135045, 16.717949], [5.322872, 3.064016, 15.054364], [5.326667, 1.135045, 13.390778], [0.310938, 4.032866, 16.715484], [3.660394, 0.173077, 15.054364], [0.310938, 4.032866, 13.393243], [1.983326, 1.136039, 16.715484], [1.988006, 3.069904, 15.054364], [1.983326, 1.136039, 13.393243], [0.309503, 9.825526, 16.717949], [0.305708, 11.754497, 15.054364], [0.309503, 9.825526, 13.390778], [1.981891, 6.928699, 16.717949], [1.978096, 8.85767, 15.054364], [1.981891, 6.928699, 13.390778], [-3.033838, 9.82652, 16.715484], [0.315618, 5.966731, 15.054364], [-3.033838, 9.82652, 13.393243], [-1.36145, 6.929693, 16.715484], [-1.35677, 8.863558, 15.054364], [-1.36145, 6.929693, 13.393243], [10.344407, 4.031872, 16.717949], [10.340612, 5.960843, 15.054364], [10.344407, 4.031872, 13.390778], [12.016795, 1.135045, 16.717949], [12.013, 3.064016, 15.054364], [12.016795, 1.135045, 13.390778], [7.001066, 4.032866, 16.715484], [10.350522, 0.173077, 15.054364], [7.001066, 4.032866, 13.393243], [8.673454, 1.136039, 16.715484], [8.678134, 3.069904, 15.054364], [8.673454, 1.136039, 13.393243], [6.999631, 9.825526, 16.717949], [6.995836, 11.754497, 15.054364], [6.999631, 9.825526, 13.390778], [8.672019, 6.928699, 16.717949], [8.668224, 8.85767, 15.054364], [8.672019, 6.928699, 13.390778], [3.65629, 9.82652, 16.715484], [7.005746, 5.966731, 15.054364], [3.65629, 9.82652, 13.393243], [5.328678, 6.929693, 16.715484], [5.333358, 8.863558, 15.054364], [5.328678, 6.929693, 13.393243]]}, "relaxed": {"symbols": ["Se", "Hf", "Se", "Se", "Hf", "Se", "Se", "Hf", "Se", "Se", "Hf", "Se", "Se", "Hf", "Se", "Se", "Hf", "Se", "Se", "Hf", "Se", "Se", "Hf", "Se", "Se", "Hf", "Se", "Se", "Hf", "Se", "Se", "Hf", "Se", "Se", "Hf", "Se", "Se", "Hf", "Se", "Se", "Mo", "Se", "Se", "Mo", "Se", "Se", "W", "Se", "Se", "W", "Se", "Se", "Mo", "Se", "Se", "Mo", "Se", "Se", "W", "Se", "Se", "W", "Se", "Se", "Mo", "Se", "Se", "Mo", "Se", "Se", "W", "Se", "Se", "W", "Se", "Se", "Mo", "Se", "Se", "Mo", "Se", "Se", "W", "Se", "Se", "W", "Se"], "cell": [[13.380256, 0.0, 0.0], [-6.689552, 11.587308, 0.0], [0.0, 0.0, 23.949043]], "positions": [[-1.543193, 9.210051, 7.000476], [-3.086933, 10.695336, 8.574849], [-3.603764, 8.613941, 10.152275], [2.058622, 8.318587, 7.000552], [0.514843, 9.804479, 8.574693], [0.001735, 7.725588, 10.152347], [5.661077, 7.426772, 7.000158], [4.117238, 8.913155, 8.575259], [3.602944, 6.83288, 10.152396], [9.262599, 6.536791, 7.001143], [7.719885, 8.021468, 8.576299], [7.2046, 5.941991, 10.154881], [-0.514182, 5.645919, 7.000467], [-2.057787, 7.130613, 8.575153], [-2.570967, 5.054837, 10.149069], [3.089032, 4.753145, 7.001074], [1.54454, 6.239909, 8.57515], [1.034111, 4.159914, 10.14596], [6.690676, 3.862772, 7.000621], [5.146906, 5.347886, 8.576495], [4.635014, 3.266233, 10.151511], [10.29207, 2.972116, 7.0], [8.748407, 4.456788, 8.576236], [8.233549, 2.379823, 10.151789], [0.515075, 2.079664, 7.000574], [-1.029029, 3.565739, 8.57528], [11.835202, 1.488428, 10.141421], [4.118094, 1.18839, 7.00001], [2.573758, 2.674083, 8.575588], [2.059168, 0.59034, 10.142921], [7.719812, 0.297672, 7.000961], [6.175663, 1.782774, 8.57571], [-1.028439, 11.287667, 10.151939], [4.631804, 10.992781, 7.00058], [9.777244, 0.891351, 8.575355], [2.570528, 10.400724, 10.151129], [-5.146264, 10.10097, 7.000638], [-0.000104, -0.000403, 8.575551], [6.171182, 9.505874, 10.147214], [3.653335, 4.032451, 16.946331], [3.649667, 5.96223, 15.294511], [3.649988, 4.034654, 13.644284], [5.326251, 1.134818, 16.946379], [5.321245, 3.064826, 15.295056], [5.32453, 1.138073, 13.642908], [0.311584, 4.033905, 16.94525], [3.662107, 0.174705, 15.297186], [0.306911, 4.032592, 13.65517], [1.984717, 1.136916, 16.945225], [1.987686, 3.072259, 15.298785], [1.983549, 1.140455, 13.655965], [0.308226, 9.825103, 16.945506], [6.994074, 0.166427, 15.294289], [0.308842, 9.824838, 13.640884], [1.981076, 6.928465, 16.946252], [1.977255, 8.85719, 15.294858], [1.979467, 6.928556, 13.64237], [-3.032098, 9.826871, 16.943575], [0.315458, 5.968322, 15.296185], [-3.031711, 9.830305, 13.647976], [-1.360906, 6.930389, 16.942794], [-1.355872, 8.863644, 15.294225], [-1.362392, 6.928915, 13.644957], [10.342241, 4.031489, 16.946567], [-3.040658, 5.959658, 15.294776], [10.341223, 4.026492, 13.645802], [12.015733, 1.134048, 16.949043], [-1.369598, 3.06279, 15.300035], [12.017584, 1.131927, 13.655101], [7.001908, 4.033419, 16.942478], [10.350943, 0.171955, 15.297969], [7.000808, 4.032902, 13.643594], [8.673687, 1.136154, 16.943282], [8.677119, 3.068547, 15.295408], [8.675501, 1.133432, 13.64699], [6.99904, 9.824612, 16.947346], [0.305754, 0.16658, 15.300586], [7.003434, 9.826299, 13.649049], [8.671362, 6.927756, 16.945868], [-4.710616, 8.856908, 15.296362], [8.672434, 6.927915, 13.640848], [3.657396, 9.826245, 16.943808], [7.00712, 5.967029, 15.293874], [3.661153, 9.825427, 13.648972], [5.329832, 6.929989, 16.942324], [5.335422, 8.863126, 15.29606], [5.332073, 6.9312, 13.643022]]}}, "run_times": ["r²SCAN+rVV10 relaxation of a free sheet in VASP, on 9×9 k-points (3 atoms): 416 s on 16 vCPUs (AMD EPYC).", "r²SCAN and HSE06 bands of a free sheet in VASP, on 12×12 k-points (3 atoms): 106 s on 16 vCPUs (Intel Xeon).", "r²SCAN bands of a free sheet with spin–orbit coupling in VASP, on 24×24 k-points (3 atoms): 241 s on 16 vCPUs (AMD EPYC).", "r²SCAN+rVV10 relaxation of a free sheet in VASP, on 5×5 k-points (12 atoms): 2,702 s on 16 vCPUs (Intel Xeon).", "r²SCAN and HSE06 bands of a free sheet in VASP, on 6×6 k-points (12 atoms): 463 s on 60 vCPUs (Intel Xeon).", "r²SCAN bands of a free sheet with spin–orbit coupling in VASP, on 6×6 k-points (12 atoms): 241 s on 60 vCPUs (Intel Xeon).", "r²SCAN+rVV10 search for the stack's spacing in VASP, on 2×2 k-points (87 atoms): 1,208 s on 60 vCPUs (Intel Xeon).", "r²SCAN+rVV10 relaxation of the stack in VASP, on 2×2 k-points (87 atoms): 1,225 s on 60 vCPUs (Intel Xeon).", "r²SCAN+rVV10 energy and dipole of the stack in VASP, on 2×2 k-points (87 atoms): 837 s on 60 vCPUs (Intel Xeon).", "r²SCAN+rVV10 energy and dipole of the stack's lower sheet in VASP, on 2×2 k-points (39 atoms): 411 s on 60 vCPUs (Intel Xeon).", "r²SCAN+rVV10 energy and dipole of the stack's upper sheet in VASP, on 2×2 k-points (48 atoms): 877 s on 60 vCPUs (AMD EPYC)."]}